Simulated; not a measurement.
{"formula": "Hg2GaCl", "space_group": "P2_1/m", "property": "orbital make-up of the electronic states", "method": {"name": "r²SCAN+rVV10, with Löwdin's projections of the states", "program": "our DFT code", "known_error": "In our tests on 61 crystals, our DFT code and VASP agreed within 0.05 eV on a centre and 1 point on a share nine times in ten, but another choice of orbitals often changes a share by 10 to 60% of itself, and typically moves a centre by 0.1 eV, or by 0.3 for an early metal's d and 0.7 for a metal's p."}, "notes": ["Our DFT code projects the states on free atoms' orbitals, made orthogonal by Löwdin's method, and our own script averages over energy, so counts and shares are approximate.", "A shell's centre is the mean energy of the middle 80% of its filled states, over all its element's atoms, and its marks are the means around their 10% and 90% points. Its count includes its share of the bonds, so a formally empty shell has one too.", "Energies are from the Fermi level, and states are counted down to −17 eV. A shell may have gaps between its marks, so its centre is a mean and needn't be a level. Weight in a distant band can pull a mark far out, and the centre too.", "Densities of states are of both spins, and are converged to about 5%, except beside narrow peaks and in dips. Those at the Fermi level are averaged over about 0.1 eV, so beside a steep edge they take in its tail.", "These states are calculated without spin–orbit coupling, which would split Hg 5d."], "caution": "Some of these results are doubtful; see the notes after them.", "values": {"filled_shells": {"Hg 5d": {"electrons_per_atom": 10.0, "centre_eV": -7.23, "lower_mark_eV": -8.0, "upper_mark_eV": -6.5}, "Ga 4s": {"electrons_per_atom": 1.9, "centre_eV": -4.65, "lower_mark_eV": -7.7, "upper_mark_eV": -1.7}, "Ga 4p": {"electrons_per_atom": 1.2, "centre_eV": null, "lower_mark_eV": null, "upper_mark_eV": -2.0}, "Cl 3p": {"electrons_per_atom": 5.4, "centre_eV": -4.54, "lower_mark_eV": -6.6, "upper_mark_eV": -2.7}}, "states_at_the_fermi_level_per_eV_per_atom": 0.11, "mean_states_per_eV_per_atom_in_ranges_from_the_fermi_level": {"−1.5 to 0 eV": 0.14, "−0.3 to 0 eV": 0.11, "0 to 0.3 eV": 0.12, "0 to 1.5 eV": 0.3}, "shares_at_the_fermi_level_percent": {"Ga 4p": 13, "Cl 3p": 5, "Ga 4s": 3, "Hg 5d": 1, "the rest": 78}, "states_at_the_fermi_level_per_eV_per_atom_of_its_element": {"Hg 5d": 0.003, "Ga 4s": 0.014, "Ga 4p": 0.059, "Cl 3p": 0.021}}, "structure": {"cell": {"a": 4.477, "b": 4.009, "c": 11.261, "beta": 95.77}, "sites": [["Hg", "2e", 0.1282, 0.25, 0.1338], ["Hg", "2e", 0.3694, 0.25, 0.8769], ["Ga", "2e", 0.7264, 0.25, 0.6412], ["Cl", "2e", 0.7167, 0.25, 0.4104]], "relaxed_in": "r²SCAN+rVV10", "starting_structure": "a calculated one from the Alexandria database"}, "ground_state": {"method": "r²SCAN+rVV10", "program": "our DFT code", "energy_above_hull_meV_per_atom": 111, "magnetic_order": "none"}, "notes_on_the_results": {"notes": ["Part of Ga 4p lies far down, among the s bands, which pull its lower mark down to −14.0 eV, and can pull its centre too, which comes out at −5.34 eV, so neither is given as a value.", "Within 1.5 eV of the Fermi level the density of states, per eV and atom and averaged over about 0.1 eV, is highest (0.50) at +1.20 eV. Within 1.5 eV of the Fermi level it is lowest (0.081) at −0.75 eV.", "The rest of the states lies in shells that aren't named, such as most elements' outer s, or in no orbital, as between the atoms. At the Fermi level it is so large that the named shells are a poor description. Most metals' empty p shells aren't projected on, so their neighbours' counts and shares take in part of that weight.", "The remaining notes are on the crystal's structure and ground state.", "The crystal's relaxation moved far from the starting structure."]}, "run_times": {"this_property": ["Our DFT code, r²SCAN+rVV10 single point with density of states (8 atoms, 288 k-points, 1,440-point k-mesh for the density of states): 64 s on 16 vCPUs (Intel Xeon)."]}}